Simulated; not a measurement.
{"formula": "Cs3LaAc2S6", "space_group": "C2/m", "property": "band gap", "method": {"name": "HSE06, without phonons or spin–orbit coupling, but for the values that name the coupling", "program": "dft", "known_error": "In our tests on 150 semiconductors to which it gave 1 to 4 eV, HSE06 missed the measured gap by 0.3 eV on average, and was up to about 1 eV too narrow in ionic ones."}, "notes": ["HSE06's band edges were sought on its k-mesh, at points where the ground state's bands lie at or near their edges, and where its own levels pointed to a narrower gap. So a place that symmetry doesn't fix is usually taken from those bands, and is only rough.", "The change that spin–orbit coupling makes to the gap is from HSE06 made self-consistent with it.", "In our tests on 16 gaps under 4 eV, HSE06 with the coupling was 0.2 eV narrower than measured on average, and it can be 1 eV narrower in an ionic crystal.", "Coordinates of k are in the reciprocal axes of the conventional cell."], "structure": {"cell": {"a": 7.63, "b": 13.215, "c": 8.443, "beta": 107.55}, "sites": [["Cs", "2a", 0, 0, 0], ["Cs", "4g", 0, 0.3326, 0], ["La", "2d", 0, 0.5, 0.5], ["Ac", "4h", 0, 0.1666, 0.5], ["S", "4i", 0.2386, 0, 0.6931], ["S", "8j", 0.2272, 0.3371, 0.6927]], "relaxed_in": "r²SCAN+rVV10", "starting_structure": "a calculated one from the Alexandria database"}, "values": {"band_gap_eV": 3.49, "gap_type": "indirect", "valence_top_at": "near k = (0.53, 0, −0.5)", "conduction_bottom_at": "zone-boundary point k = (0, 1, 0)", "least_direct_gap_eV": 3.56, "least_direct_gap_at": "near k = (0.52, 0.35, −0.5)", "band_gap_with_spin_orbit_eV": 3.42, "least_direct_gap_with_spin_orbit_eV": 3.47}, "ground_state": {"method": "r²SCAN+rVV10", "program": "dft", "energy_above_hull_meV_per_atom": 3, "band_gap_eV": 2.89, "band_gap_with_spin_orbit_eV": 2.84, "magnetic_order": "none"}, "run_times": {"this_property": ["HSE06 single point with band energies (12 atoms, 3×3×3 k-mesh, bands at 8 k-points): 40 s on 32 vCPUs (Intel Xeon).", "HSE06 single point with band energies (12 atoms, 12 k-points, bands at 2 k-points): 22 s on 16 vCPUs (Intel Xeon).", "HSE06+SOC single point with band energies (12 atoms, 12 k-points, bands at 2 k-points): 12 min on 32 vCPUs (Intel Xeon).", "Together these used 6.6 vCPU-hours."]}}